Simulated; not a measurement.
{"title": "SnCl₂(g) → SnCl₂*, at the two atoms of one dimer (bare Si and bare Si) on otherwise Cl-covered Si(001)-2×1", "sort": "addition to dangling bonds", "process": "epitaxy on Si from the vapour, or its doping, pretreatment or contamination", "equation": "SnCl₂(g) → SnCl₂*", "surface": "Cl-covered Si(001)-2×1: rows of dimers, eight to a cell. Each dangling bond bears Cl, except at the reacting site. The site is the two atoms of one dimer (Si and Si), which are bare. What it costs to uncover a site isn't counted. In the equation, * marks a group on the surface.", "molecules": ["tin dichloride"], "series": [{"series": "addition to dangling bonds, as the reaction changes (crystal: Si; face: (001)-2×1; cover of the other sites: Cl; at the two atoms of one dimer (bare Si and bare Si))", "what_changes": "the reaction", "here": "SnCl₂(g) → SnCl₂*"}, {"series": "addition to dangling bonds, as the cover of the other sites changes (reaction: SnCl₂(g) → SnCl₂*; crystal: Si; face: (001)-2×1; at the two atoms of one dimer (bare Si and bare Si))", "what_changes": "the cover of the other sites", "here": "Cl"}, {"series": "addition to dangling bonds, as the crystal changes (reaction: SnCl₂(g) → SnCl₂*; face: (001)-2×1; cover of the other sites: Cl; site: the two atoms of one dimer)", "what_changes": "the crystal", "here": "Si, at the two atoms of one dimer (bare Si and bare Si)"}, {"series": "addition to dangling bonds, as the site's atoms change (reaction: SnCl₂(g) → SnCl₂*; crystal: Si; face: (001)-2×1; cover of the other sites: Cl; site: the two atoms of one dimer)", "what_changes": "the site's atoms", "here": "at the two atoms of one dimer (bare Si and bare Si)"}], "method": {"slab": "The slab has 7 atomic layers, and was built at the bulk's r²SCAN+rVV10 lattice constants. Its lowest two layers are held, as is the underside's ending of H. The top's reconstruction and cover were chosen, and weren't tested against others. For this record DFT relaxed all but the 64 held atoms of the slab's 158 (Si₁₁₂H₃₂Cl₁₄), in a periodic cell of 15.37 by 15.37 Å at 90° (2.36 nm²) that is 27.5 Å high. Any DFT that went into making the slab beforehand, as for its lattice constants, was done in our DFT code, another plane-wave PAW code.", "dft": "Plane-wave PAW DFT in VASP 6.6.1, with a cutoff of 500 eV, the single k-point (0.25, 0.25), Gaussian smearing of 0.02 eV and a dipole correction. Each gas is one molecule in a box, at the same cutoff. The PAW datasets are VASP's Cl_h, H_GW, Si and Sn_d, whose projectors are applied in real space on slabs. Structures were converged on r²SCAN+rVV10's own forces, to 0.03 eV/Å unless a doubt says otherwise, by our optimiser, in which a learned potential only chooses the next point. Each energy is then a single point from a fresh start, with its total moment held at a whole number. Where a closed shell on a slab had orbitals that polarise easily, or a narrow gap, a start with opposed moments was tried too, and a triplet if that won, if the gap was narrow or, in r²SCAN+rVV10, if one atom had filled and empty levels close together. A molecule with a small gap was tried at other total moments. Other methods began from r²SCAN+rVV10's moments, and on a slab kept an open shell's total. The lowest state is given, and that search can miss a lower one. The values in HSE06-D3(BJ), rev-vdW-DF2 and RPBE are such single points on r²SCAN+rVV10's structures, and not those methods' own minima or saddles. RPBE has no dispersion term, so can put a state that dispersion binds, as it does a large adsorbed molecule, far too high. Short launches in RPBE start each run, seed its spins, and print the charges of r²SCAN+rVV10's orbitals, which they then hold still. Their energies and forces, of which VASP can warn, aren't used.", "search": "Paths were searched with the potential PET-MAD (PET-MAD-S 1.6, learned from r²SCAN without spin), with D3(BJ) added. From 1 choice of reacting atoms it relaxed 101 poses with the bonds half made, tried to climb from 12 of them to saddles, and drove the bonds from 26 other starts, and found 16 paths, repeats included. One of the lowest paths was then tried in DFT. A lower path, or another reaction altogether, may exist. Any barrier between the gas and the path's start wasn't searched for in DFT.", "clusters": "A value “on a cluster” is the slab's in HSE06-D3(BJ), plus the named method's less HSE06-D3(BJ)'s on H12Cl2Si9Sn, which is cut from each structure around the reacting atoms, with H on its 12 cut bonds. A gas is its own cluster. Those runs are PySCF's, all-electron and scalar-relativistic (X2C), with density fitting and no counterpoise correction. The functionals are in x2c-TZVPPall with added diffuse functions, and the VV10 and rVV10 terms are evaluated on densities that were converged without them. Whatever the cluster leaves out, such as most of a molecule's binding by dispersion, stays the hybrid's. As a test of the cut, the change from r²SCAN+rVV10 to HSE06-D3(BJ) in the reaction energy differs by 0.04 eV between cluster and slab, or 3% of that value. In six other cases, ωB97M-V's values on a cluster lay a mean 0.07 eV (6%) from its values on the whole slab in our DFT code, mostly binding more, and 0.19 eV (25%) for one adsorption.", "zero_point_terms": "They are harmonic, from the vibrations of 9 atoms at and around the reacting bonds, with all the others held. Each is for r²SCAN+rVV10's own states, and needn't suit a method whose value is between others. DFT's are from central differences of 0.03 Å, which soften the turning of an X–H, so that a free H₂'s or HF's reads up to about 200i cm⁻¹. "}, "known_errors": ["This sort of step missed our check against measurements. Against the measured activation energy of acetylene's sticking on Si(001), with zero-point terms added and the lowest of our mechanisms, r²SCAN+rVV10 was 0.50 eV too low (311% of its size). On the same structures the error was 0.48 eV (302%) in HSE06-D3(BJ), 0.41 eV (255%) in rev-vdW-DF2, 0.01 eV (6%) in RPBE. An apparent activation energy of sticking is only a rough measure of the saddle's energy from the gas. These checks, and any counts of repeated searches, are from calculations in our DFT code, another code. On our DFT code's structures for 81 cases, VASP's barriers and energies differed from that code's by a mean 0.016 eV in r²SCAN+rVV10 (1.4% of their mean size), by 0.009 eV or less in HSE06-D3(BJ) and RPBE (under 1%), and by 0.031 eV in rev-vdW-DF2 (3%). In the 38 quickest of 64 cases that were repeated whole, r²SCAN+rVV10's values differed by a median 0.013 eV (1%). But three of those searches ended with another path or site, and had values up to fourfold, or 1.5 eV, apart.", "In 94 random steps of this kind, a second search with two to four times the tries found a path more than 0.1 eV lower, or one with no barrier, in 6, where barriers averaged 1.0 eV. Six slower ones hadn't ended, and neither search can find a mechanism that wasn't among its routes.", "In our DFT code, a finer k-mesh moved barriers and reaction energies by under 0.01 eV on average (under 1%), and by 0.17 eV at most.", "Energies are electronic ones, extrapolated to no smearing, with no zero-point, thermal or entropy terms and no spin–orbit coupling. They hold for this slab and coverage, and the slab's size wasn't varied for this case."], "reacting_bonds": {"site_and_mechanism": "the Sn atom bridges the two sites", "bonds_to_form": ["Sn159–Si11", "Sn159–Si12"]}, "outcome": "No barrier was found along this path. DFT followed it downhill to the reacted state. It starts 0.28 eV below the reactants apart, with the gas's nearest atom 4.1 Å from one of the surface's.", "values": [{"quantity": "barrier from the path's start to its end", "definition": "No saddle was found, in r²SCAN+rVV10. The other methods didn't test that.", "eV": {"r²SCAN+rVV10": 0.0}}, {"quantity": "reaction energy", "definition": "The energy of the path's end less that of the reactants apart. It's negative where the step releases energy. The product is the minimum in which this path ends, and may not be the lowest.", "eV": {"r²SCAN+rVV10": -1.35, "HSE06-D3(BJ)": -1.42, "rev-vdW-DF2": -1.01, "RPBE": -0.23, "ωB97M-V on a cluster": -1.16}, "agreement": "The slab's 3 methods with dispersion agree on the sign, and span 0.41 eV, or 30% of r²SCAN+rVV10's value. RPBE, without dispersion, has the same sign as r²SCAN+rVV10.", "zero_point_term_to_add_eV": {"r²SCAN+rVV10": 0.05}}], "notes": ["HSE06-D3(BJ)'s exact exchange is on VASP's coarser grid (PRECFOCK = Fast). "], "states": {"about": "All of these are r²SCAN+rVV10's, unless a key names another method. An atom's number is its place in the cell, and a bonded neighbour is any atom within about 1.3 times the sum of the covalent radii, which at a saddle can be a mere contact. Energies count from the surface before the step, with any arriving gas far away. A slab's gap and edges are those of the whole thin slab at its k-points, surface states and underside included, so they aren't the material's own. Those points omit Γ, so they can overstate even the slab's gap, and serve only to compare states. Where a molecule has no bound empty level, its LUMO is a state of its box. The dipole is the whole cell's, and is positive where its positive end is on top. Bader's charges are left out where their basins were doubtful, and on a slab with covalent bonds between like atoms, where their signs can mislead. Hirshfeld's are on another scale, and are usually several times smaller. ", "in_order": [{"state": "the surface before the step", "is": "a minimum", "bonded_neighbours_Å": {"Si11": "Si12 2.30, Si27 2.38, Si23 2.38", "Si12": "Si11 2.30, Si28 2.33, Si24 2.33"}, "hirshfeld_charges_e": {"Si11": -0.05, "Si12": 0.1}, "gap_eV": {"r²SCAN+rVV10": 1.16, "HSE06-D3(BJ)": 1.56}, "band_edges_from_the_vacuum_eV": {"r²SCAN+rVV10": {"highest_filled": -6.06, "lowest_empty": -4.9}, "HSE06-D3(BJ)": {"highest_filled": -6.31, "lowest_empty": -4.75}}, "dipole_e_Å": -1.1}, {"state": "the arriving gas", "is": "a molecule of SnCl₂", "bonded_neighbours_Å": {"Sn159": "Cl161 2.37, Cl160 2.37"}, "hirshfeld_charges_e": {"Sn159": 0.47}, "homo_lumo_gap_eV": {"r²SCAN+rVV10": 3.51, "HSE06-D3(BJ)": 4.14}}, {"state": "the path's start", "is": "no minimum, but the point from which DFT's free relaxation began, as the potential's search placed it", "energy_eV": -0.28, "lengths_Å": {"Sn159–Si11": 4.53, "Sn159–Si12": 4.2}}, {"state": "the path's end", "is": "a minimum", "energy_eV": -1.35, "lengths_Å": {"Sn159–Si11": 2.63, "Sn159–Si12": 2.63}, "bonded_neighbours_Å": {"Si11": "Si23 2.35, Si27 2.35, Si12 2.45, Sn159 2.63", "Si12": "Si24 2.35, Si28 2.36, Si11 2.45, Sn159 2.63", "Sn159": "Cl160 2.33, Cl161 2.33, Si11 2.63, Si12 2.63"}, "hirshfeld_charges_e": {"Si11": -0.02, "Si12": -0.02, "Sn159": 0.35}, "gap_eV": {"r²SCAN+rVV10": 1.85, "HSE06-D3(BJ)": 2.29}, "dipole_e_Å": -1.31}]}, "structures": {"about": "Positions in Å of the reacting groups and the atoms that hold them, with the vacuum along +z. The slab is periodic in its plane, so two bonded atoms may be printed a cell apart. The minima and saddles are r²SCAN+rVV10's.", "the path's start": "Si11 8.76 7.69 14.54; Si12 10.96 7.69 15.23; Si23 7.78 5.72 13.75; Si24 11.42 5.82 13.81; Si27 7.78 9.65 13.75; Si28 11.42 9.55 13.81; Sn159 9.19 7.81 19.04; Cl160 10.47 9.37 20.29; Cl161 9.65 5.90 20.37", "the path's end": "Si11 8.38 7.69 14.96; Si12 10.83 7.69 14.97; Si23 7.77 5.75 13.77; Si24 11.44 5.75 13.78; Si27 7.77 9.63 13.77; Si28 11.44 9.62 13.78; Sn159 9.59 7.68 17.29; Cl160 9.59 9.46 18.80; Cl161 9.59 5.90 18.79"}, "run_times": ["relaxations with the learned potential PET-MAD and D3(BJ) (158 atoms): 81 s on 8 vCPUs (AMD EPYC).", "search for the step's paths with the learned potential PET-MAD and D3(BJ) (161 atoms): 2,112 s on 16 vCPUs (AMD EPYC).", "single points of a molecule or a capped cluster in HSE06-D3(BJ), ωB97M-V, r²SCAN+rVV10, in a triple-zeta basis, in PySCF, 2 runs (3 to 21 atoms): 37 to 284 s each on 8 vCPUs (Intel Xeon).", "single points of a molecule or a capped cluster in HSE06-D3(BJ), ωB97M-V, r²SCAN+rVV10, in a triple-zeta basis, in PySCF (24 atoms): 356 s on 16 vCPUs (AMD EPYC)."]}